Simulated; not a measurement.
{"formula": "VCl2", "space_group": "P-3m1", "property": "band gap", "method": {"name": "HSE06, without phonons or spin–orbit coupling", "program": "dft", "known_error": "In our tests on 44 magnetic insulators of 3d metals, HSE06 missed the measured gap, mostly an edge of absorption, by 0.7 eV on average, and was usually too wide."}, "notes": ["Whether the gap is direct is judged in the zone of the magnetic cell, which is 4 times as large as the crystal's primitive cell and folds its bands.", "Excitations within a partly filled d shell can absorb light far below this gap.", "The remaining notes are on the crystal's structure and ground state.", "r²SCAN+U+rVV10 can choose the wrong magnetic order, or give one to a crystal that really has none."], "caution": "The crystal's structure or ground state is in some doubt; see the notes after the results.", "values": {"band_gap_eV": 4.33, "gap_type": "direct", "least_direct_gap_eV": 4.33, "sizes_of_the_largest_moments_within_atomic_spheres_μB": {"V": 2.48}}, "structure": {"cell": {"a": 3.585, "c": 5.802}, "sites": [["V", "1a", 0, 0, 0], ["Cl", "2d", "1/3", "2/3", 0.2395]], "relaxed_in": "r²SCAN+U+rVV10 (U = 1 eV on V)", "starting_structure": "a calculated one from the Materials Project"}, "ground_state": {"method": "r²SCAN+U+rVV10", "program": "dft", "energy_above_hull_meV_per_atom": 0, "band_gap_eV": 3.24, "magnetic_order": "antiferromagnetic"}, "notes_on_the_results": {"notes": ["The remaining notes are on the crystal's structure and ground state.", "A non-collinear magnetic order, of which none was calculated, is likely to be lower.", "In its magnetic order, a distortion strains the crystal by up to 0.7% and shifts atoms by up to 0.03 Å, which is averaged out in the structure that is given."]}, "run_times": {"this_property": ["HSE06 single point with band energies (12 atoms, 3×3×3 k-mesh, bands at 11 k-points, spin-polarised): 42 s on 16 vCPUs (AMD EPYC)."]}}